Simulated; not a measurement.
{"formula": "Sc6Ge2BiTe3", "space_group": "C2/m", "property": "Bader charges", "method": {"name": "r²SCAN, with Bader's analysis of the density", "program": "our DFT code", "known_error": "In our tests on over 100 crystals, our DFT code's and VASP's mean charges of an element differed by 0.01 e in the median, and by about 0.3 e at most, in perchlorates, where our DFT code's match a calculation with all the electrons."}, "notes": ["A Bader charge is not an oxidation state: in a salt it's usually smaller, and in an alloy it also counts how the atoms share the space.", "Our own script averages the atoms' charges, and gives any maximum of the density on a bond between two like atoms of a non-metal or metalloid to those atoms.", "Electrons between the atoms, as in an electride, count as an atom's unless the density has a maximum there.", "The values leave out spin–orbit coupling."], "structure": {"cell": {"a": 17.926, "b": 4.076, "c": 8.254, "beta": 103.66}, "sites": [["Sc", "4i", 0.1702, 0, 0.1155], ["Sc", "4i", 0.1754, 0, 0.5668], ["Sc", "4i", 0.4862, 0, 0.7435], ["Ge", "4i", 0.3315, 0, 0.6627], ["Bi", "2a", 0, 0, 0], ["Te", "2c", 0, 0, 0.5], ["Te", "4i", 0.3372, 0, 0.1656]], "relaxed_in": "r²SCAN", "starting_structure": "a calculated one from the Alexandria database"}, "values": {"mean_charges_e": {"Sc": 1.59, "Ge": -1.99, "Bi": -1.53, "Te": -1.34}, "mean_basin_volumes_Å3": {"Sc": 12.2, "Ge": 33.2, "Bi": 38.3, "Te": 38.4}}, "ground_state": {"method": "r²SCAN", "program": "our DFT code", "energy_above_hull_meV_per_atom": 15, "magnetic_order": "none"}, "run_times": {"this_property": ["Our DFT code, r²SCAN single point with Bader charges (12 atoms, 288 k-points): 17 s on 16 vCPUs (AMD EPYC)."]}}